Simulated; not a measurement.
{"formula": "Sr3Al2HfO9", "space_group": "P-3m1", "property": "relaxed structure and formation energy", "method": {"name": "r²SCAN", "program": "dft", "known_error": "On oxides and halides in our tests, it missed measured formation enthalpies by 0.07 eV per atom and volumes by 1% on average. Its competing phases and elements may have used any of our builds. Put on one zero, their energies agreed within 0.13 meV per atom in nine of ten, but about one magnetic run in fifty ended in another state."}, "notes": ["A learned potential took the relaxation's first steps, and DFT finished it. No distortion of lower symmetry was looked for, except any that an order of spins or orbitals brings, so the crystal may be unstable against one.", "The values with spin–orbit coupling rest on a further run, with no atom moved and the spins started along c. All the others leave it out.", "The hull is built from a list of measured and predicted phases of these elements, in the same method. Most of those were relaxed by a learned potential and then loosely by DFT, which in a few left the potential's cell as it was.", "In our tests the cohesive energies of 22 transition metals missed by 0.4 eV per atom on average, and a compound carries its elements' errors in proportion.", "The states at the Fermi level are averaged over about 0.1 eV.", "A label such as Sr1 counts that element's sites, in the structure's order.", "The formation energy is relative to fcc Sr (ferromagnetic in r²SCAN, unlike the real metal; the moments lower that metal by about 8 meV per Sr atom), fcc Al, hcp Hf and O₂ molecules.", "Our list of phases has no other structure of this formula, so none was compared.", "r²SCAN can give a metal moments that are too large, or that the real one lacks, and can choose the wrong order."], "caution": "Some of these results are doubtful; see the notes after them.", "values": {"formation_energy_eV_per_atom": -3.103, "energy_above_hull_meV_per_atom": 84, "cohesive_energy_eV_per_atom": 6.07, "band_gap_eV": 0.0, "states_at_fermi_level_per_eV_per_atom": 0.33, "unenhanced_sommerfeld_coefficient_mJ_per_K2_per_mol_of_atoms": 0.78, "density_g_per_cm3": 5.94, "volume_Å3_per_atom": 11.92, "magnetic_order": "ferromagnetic", "kind_of_order_is_decided_in_this_method": true, "net_moment_μB_per_formula_unit": 2.0, "formation_energy_with_spin_orbit_eV_per_atom": -3.103, "band_gap_with_spin_orbit_eV": 0.0, "states_at_fermi_level_with_spin_orbit_per_eV_per_atom": 0.33, "dimensions_of_bonding": 3, "is_polar": false, "nearest_neighbours_Å": {"Al–O": 1.87, "Hf–O": 2.05, "Sr–O": 2.71}, "neighbours": {"Sr1": "12 O (6 at 2.74 and 6 at 2.76 Å) [SrO₁₂ cuboctahedron]", "Sr2": "12 O (3 at 2.71, 6 at 2.76 and 3 at 2.84 Å) [SrO₁₂ cuboctahedron]", "Al": "6 O (3 at 1.87 and 3 at 1.94 Å) [AlO₆ octahedron]", "Hf": "6 O at 2.05 Å [HfO₆ octahedron]", "O1": "2 Al at 1.94 Å (180° apart) and 4 Sr (2 at 2.71 and 2 at 2.76 Å)", "O2": "1 Al at 1.87 Å, 1 Hf at 2.05 Å (Al–O–Hf 179°) and 4 Sr (1 at 2.74, 2 at 2.76 and 1 at 2.84 Å)"}, "shortest_distances_of_other_pairs_Å": {"Sr–Al": 3.3, "Sr–Hf": 3.38, "Sr–Sr": 3.87, "Al–Al": 3.87, "Al–Hf": 3.92}, "lowest_mixture_of_other_formulas": [{"formula": "SrAl2O4", "space_group": "P2_1", "share_of_atoms": 0.467, "formation_energy_eV_per_atom": -3.323, "structure_is_from": "the Materials Project"}, {"formula": "SrHfO3", "space_group": "Pnma", "share_of_atoms": 0.333, "formation_energy_eV_per_atom": -3.652, "structure_is_from": "the Materials Project"}, {"formula": "SrO2", "space_group": "C2/c", "share_of_atoms": 0.2, "formation_energy_eV_per_atom": -2.097, "structure_is_from": "OQMD"}], "energy_above_that_mixture_meV_per_atom": 84}, "structure": {"cell": {"a": 5.522, "c": 6.77}, "sites": [["Sr", "1a", 0, 0, 0], ["Sr", "2d", "1/3", "2/3", 0.3246], ["Al", "2d", "1/3", "2/3", 0.8375], ["Hf", "1b", 0, 0, 0.5], ["O", "3e", 0.5, 0, 0], ["O", "6i", 0.1733, 0.8267, 0.6784]], "relaxed_in": "r²SCAN", "before_relaxation": {"source": "a calculated one from the Alexandria database", "space_group": "P-3m1", "cell": {"a": 5.56, "c": 6.838}, "sites": [["Sr", "1a", 0, 0, 0], ["Sr", "2d", "1/3", "2/3", 0.3223], ["Al", "2d", "1/3", "2/3", 0.8387], ["Hf", "1b", 0, 0, 0.5], ["O", "3e", 0.5, 0, 0], ["O", "6i", 0.1731, 0.8269, 0.6773]]}}, "notes_on_the_results": {"notes": ["Through its 12 O, Sr1 shares faces with 6 Sr, 6 Al and 2 Hf, and corners with 12 Sr. Through its 12 O, Sr2 shares faces with 6 Sr, 5 Al and 3 Hf, and corners with 12 Sr. Through its 6 O, Al shares faces with 8 Sr, and corners with 3 Al (Al–O–Al 180°) and 3 Hf. Through its 6 O, Hf shares faces with 8 Sr, and corners with 6 Al.", "The SrO₂ in the mixture lies 9 meV per atom below a measured form, which is in space group I4/mmm (COD 1010114).", "Its Fermi level lies about 0.6 eV below a gap of about 5.2 eV, with 2 holes between them for every 15 atoms. The crystal's carriers and moments are those of holes in its anions' p bands. A functional without exact exchange spreads such holes too far, and so can a hybrid on the same symmetric structure. A real crystal would probably trap them, on single anions or in bonds between two, and not be a magnetic metal."]}, "run_times": {"relaxation_and_ground_state": ["The learned potential PET-MAD, first guess at the structure, which DFT may not use (15 atoms): 12 s on 4 vCPUs (AMD EPYC).", "r²SCAN single point, 3 runs (15 atoms): from 8 s (144 k-points, light settings) to 13 s (144 k-points, spin-polarised, light settings) on 4 vCPUs (AMD EPYC), summing to 32 s.", "r²SCAN single point, 7 runs (spin-polarised): from 8 s to 35 s (both of those: 30 atoms, 72 k-points, light settings) on 16 vCPUs (AMD EPYC), summing to 2.1 min.", "r²SCAN relaxation, 2 runs (spin-polarised): 12 s (15 atoms, 288 k-points, 5 steps) and 25 s (30 atoms, 243 k-points, 4 steps) on 16 vCPUs (AMD EPYC).", "r²SCAN single point (30 atoms, 72 k-points, spin-polarised, light settings): 42 s on 16 vCPUs (AMD EPYC).", "r²SCAN single point with band energies, 3 runs (15 atoms, 486 k-points, spin-polarised): from 12 s (bands at 15 k-points) to 19 s (bands at 131 k-points) on 16 vCPUs (AMD EPYC), summing to 46 s.", "r²SCAN single point with density of states (15 atoms, 135 k-points, 1,080-point k-mesh for the density of states, spin-polarised): 12 s on 16 vCPUs (AMD EPYC).", "r²SCAN+SOC single point with density of states (15 atoms, 135 k-points, 1,080-point k-mesh for the density of states): 39 s on 16 vCPUs (AMD EPYC).", "Together these used 83 vCPU-minutes."]}}